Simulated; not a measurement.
{"material": "Cmcm LaRh(010) on Cmcm BaCu₄S₃(010)", "family": "metals on semiconductors and insulators", "design": {"substrate": "BaCu4S3", "film": "LaRh", "fit": 1}, "method": "One abrupt interface between two stoichiometric slabs in vacuum, at 0 K, with the film strained to the substrate. Indices are on the axes of each space group's standard setting. Each crystal was relaxed beforehand in r²SCAN+rVV10 in VASP. The learned potential PET-MAD ranked its faces and endings, and with D3 chose the arrangement, and but for magnetic metals and some other magnets set the film's thinning and inner displacements and each slab's far face, which DFT holds as they are. r²SCAN+rVV10 in our DFT code (PAW, 480 eV, dipole correction) relaxed up to 6 Å on each side of the interface, and the same atoms of each slab alone, for up to three pairs of endings. The values are those of the pair with the highest work of separation less the cost of its two cuts, which is the potential's less what the bare slabs gain in DFT. Band edges are those of the unstrained bulk crystals in HSE06, plus any spin–orbit shift from r²SCAN in VASP, lined up by the atoms' potentials in each slab's middle, and followed to the interface along any field there.", "check_against_measurements": {"summary": "The barriers were compared with published measurements on 249 pairs, whatever face was measured and with a pair's two barriers related by its measured gap, and were 0.45 eV off for electrons and 0.53 for holes (root mean square), with the largest misses on wide gaps. Their differences between two substrates under one metal beat predicting none, though for electrons only narrowly without the gaps of over 5 eV, but those between two metals on one substrate didn't: they were 0.44 eV off against 0.38, though 70% of those measured at 0.2 eV or more had the right sign. The works were compared with those of 62 pairs, mostly from liquid drops on ceramics or glass and then raised by 28% (the median by which the solid metals' calculated surface energies exceed their liquids' measured surface tensions), and were 0.76 J/m² too high on average, most of all on nitrides, SiC and diamond, and their differences were worse than predicting none (1.04 against 0.54 J/m²). The dipole is unchecked. Where two metals' barriers were calculated to differ by 0.65 eV or more, the measured difference was typically a third of that, so a ranking of metals is the calculation's, and may not hold in real contacts. The 25 electron barriers that were calculated at 0.6 eV or less, with 1.5 eV or more for holes, were 0.5 eV too low on average. About a fifth of the library was added after this comparison: most of its magnets, ordered alloys and semimetals, every crystal of over 24 atoms, and those with Pr, Nd or a noble gas. Eleven electron barriers with those metals, seven of them Cr's, were then 0.77 eV off, or 0.43 without Cr on BN, which was 2.2 eV too low. Three more were stopped unfinished.", "properties": {"electron barrier": {"bar": "missed, with an error in a change of substrate of 0.63 eV, against a bar of 0.40 and 1.31 for predicting no change", "least_change_taken_as_resolved": "0.65 eV"}, "hole barrier": {"bar": "missed, with an error in a change of substrate of 0.80 eV, against a bar of 0.40 and 1.71 for predicting no change", "least_change_taken_as_resolved": "0.8 eV"}}, "failed": {"a barrier's change between two metals on one substrate": "an error of 0.44 eV, against a bar of 0.40 and 0.38 for predicting no change", "work of separation": "an error in a change of 1.04 J/m², against a bar of 0.45 and 0.54 for predicting no change"}}, "known_limit": "Against measurements of liquid metals on crystals with a gap, this method's works of separation did worse than predicting no change. They are those of ideal, clean faces, and can be many times the measured ones, above all on diamond, SiC and nitrides. Our DFT code often warns that a k-mesh, which is shifted off Γ, lacks the crystal's symmetry. For 107 bulk crystals with that warning, the HSE06 gaps were within 0.1 eV of VASP's. Its effect on the slabs is untested.", "warnings": ["Nothing tests how far the two crystals would react in time, or whether this interface could be grown. Other faces, endings or oxygen contents can give very different values."], "caution": "Some of these results are doubtful; see the notes after them.", "substrate": {"formula": "BaCu4S3", "space_group": "Cmcm", "lattice_lengths_A": [3.927, 14.27, 10.082], "face": "(010)", "cells_in_the_ending": 1, "outer_planes_before_relaxing": "Ba, S₂ at 1.5 Å, Cu₂ at 2.3 Å, S at 2.8 Å (the cut goes through a plane of Ba₂, and leaves it partly filled, with Ba)", "on_the_relaxed_bare_face": "each element's outermost atom lies at a depth of 0.0 Å for Ba, 0.5 Å for S and 1.2 Å for Cu", "hse06_gap_eV": 0.87, "r2scan_rvv10_gap_without_spin_orbit_coupling_eV": 0.17, "spin_orbit_coupling_included": true, "bare_ionisation_energy_eV": 3.28, "bare_electron_affinity_eV": 2.41}, "film": {"formula": "LaRh", "space_group": "Cmcm", "lattice_lengths_A": [3.966, 11.513, 4.098], "face": "(010)", "cells_in_the_ending": 1, "outer_planes_before_relaxing": "La, Rh at 0.6 Å, Rh at 2.6 Å", "on_the_relaxed_bare_face": "each element's outermost atom lies at a depth of 0.0 Å for La and 0.6 Å for Rh", "note": "The lattice lengths are the unstrained crystal's, and the bare levels the strained film's.", "bare_work_function_eV": 2.79}, "fit": "5 cells of LaRh(010) on 2 of BaCu₄S₃(010), with [100] along [100], in 79.2 Å² and 168 atoms; the film is strained by −1.0% and −1.6% in the plane and +2.1% along its normal", "values": {"electron_barrier_eV": -0.1, "hole_barrier_eV": 0.97, "work_of_separation_J_per_m2": 1.06, "shortest_distance_across_A": 2.67, "interface_dipole_eV": 0.48}, "standard_errors": {"electron_barrier_eV": 0.2, "hole_barrier_eV": 0.2, "interface_dipole_eV": 0.2}, "definitions": {"electron_barrier_eV": "The substrate's conduction edge less the Fermi level.", "hole_barrier_eV": "The Fermi level less the substrate's valence edge.", "work_of_separation_J_per_m2": "The energy to part the interface into two relaxed slabs, with the film still strained.", "shortest_distance_across_A": "The shortest distance between an atom of the substrate and one of the film.", "interface_dipole_eV": "How far joining raises the film's levels against the substrate's, from where a common vacuum level puts them.", "standard_errors": "Rough allowances for tied endings, a field in a slab, charge in r²SCAN's bands or a semimetal's gap on the k-mesh. They aren't statistical, and leave out the method's own error."}, "search": ["the learned potential PET-MAD, with D3's dispersion, relaxed 32 placings, and has a work of separation of 1.32 J/m² for this one", "BaCu₄S₃ ends, before relaxing and in one cell of its face, in Ba, S₂ at 1.5 Å, Cu₂ at 2.3 Å, S at 2.8 Å (the cut goes through a plane of Ba₂, and leaves it partly filled, with Ba)", "LaRh ends, before relaxing and in one cell of its face, in La, Rh at 0.6 Å, Rh at 2.6 Å"], "other_endings": [], "bonding": "shortest distance across 2.67 Å (Rh–Cu, the film's atom first); contacts within 1.17 times their covalent radii and 0.7 Å of both atoms' shortest: Rh–Cu 5.1 per nm² at 2.67–2.81 Å, La–S 10.1 per nm² at 2.88–3.46 Å, La–Cu 15.2 per nm² at 3.02–3.34 Å, Rh–Ba 2.5 per nm² at 3.26 Å", "structure": {"cell_A": [[3.927, 0.0, 0.0], [0.0, 20.164, 0.0], [0.0, 0.0, 51.2]], "symbols": "Ba S S Cu Cu S Cu Cu Cu Cu S Cu Cu S S Ba Ba S S Cu Cu S Cu Cu Cu Cu S Cu Cu S S Ba Ba S S Cu Cu S Cu Cu Cu Cu S Cu Cu S S Ba Ba S S Cu Cu S Cu Cu Cu Cu S Cu Cu S S Ba Ba S S Cu Cu S Cu Cu Cu Cu S Cu Cu S S Ba Ba S S Cu Cu S Cu Cu Cu Cu S Cu Cu S S Ba Ba S S Cu Cu S Cu Cu Cu Cu S Cu Cu S S Ba Ba S S Cu Cu S Cu Cu Cu Cu S Cu Cu S S Ba La Rh Rh La La Rh Rh La La Rh Rh La La Rh Rh La La Rh Rh La La Rh Rh La La Rh Rh La La Rh Rh La La Rh Rh La La Rh Rh La", "substrate_atoms": 128, "positions_from_the_learned_potential_A": [[1.96, 7.56, 6.74], [3.92, 9.79, 7.23], [3.92, 5.33, 7.23], [1.96, 0.53, 7.98], [1.96, 4.51, 7.98], [1.96, 2.52, 9.01], [3.93, 6.29, 9.31], [0.01, 8.84, 9.31], [3.92, 3.77, 9.5], [3.92, 1.28, 9.5], [1.96, 7.56, 10.08], [1.96, 9.84, 10.73], [1.96, 5.28, 10.72], [0.0, 0.51, 11.61], [0.0, 4.53, 11.61], [0.0, 7.56, 12.98], [1.96, 2.52, 13.07], [1.96, 9.57, 14.45], [1.96, 5.55, 14.45], [0.0, 0.22, 15.27], [0.0, 4.82, 15.27], [0.0, 2.52, 15.77], [1.96, 6.32, 16.57], [1.96, 8.8, 16.57], [1.96, 3.76, 16.62], [1.96, 1.28, 16.62], [0.0, 7.56, 17.42], [3.93, 9.86, 17.92], [3.93, 5.26, 17.92], [1.96, 0.51, 18.74], [1.96, 4.53, 18.74], [1.96, 7.56, 20.11], [3.93, 2.52, 20.21], [0.0, 9.57, 21.58], [0.0, 5.55, 21.58], [1.96, 0.22, 22.4], [1.96, 4.82, 22.4], [1.96, 2.52, 22.9], [3.93, 6.32, 23.71], [3.93, 8.8, 23.71], [0.0, 3.76, 23.75], [0.0, 1.28, 23.75], [1.96, 7.56, 24.56], [1.96, 9.86, 25.06], [1.96, 5.26, 25.06], [3.93, 0.51, 25.88], [3.93, 4.53, 25.88], [0.0, 7.56, 27.25], [1.96, 2.52, 27.34], [1.96, 9.57, 28.72], [1.96, 5.55, 28.72], [3.92, 0.27, 29.36], [0.01, 4.75, 29.39], [0.01, 2.5, 30.01], [2.44, 6.34, 30.82], [1.38, 8.64, 30.68], [1.98, 3.7, 30.76], [1.98, 1.14, 30.72], [0.0, 7.54, 32.07], [3.9, 9.58, 33.52], [0.02, 5.49, 33.52], [1.96, 20.12, 32.73], [1.97, 4.56, 32.83], [0.01, 2.17, 33.12], [1.96, 17.65, 6.74], [3.92, 19.87, 7.23], [3.92, 15.42, 7.23], [1.96, 10.61, 7.98], [1.96, 14.59, 7.98], [1.96, 12.6, 9.01], [3.93, 16.37, 9.31], [0.01, 18.92, 9.31], [3.92, 13.85, 9.5], [3.92, 11.36, 9.5], [1.96, 17.64, 10.08], [1.96, 19.92, 10.73], [1.96, 15.36, 10.72], [0.0, 10.59, 11.61], [0.0, 14.61, 11.61], [0.0, 17.64, 12.98], [1.96, 12.6, 13.07], [1.96, 19.65, 14.45], [1.96, 15.64, 14.45], [0.0, 10.3, 15.27], [0.0, 14.9, 15.27], [0.0, 12.6, 15.77], [1.96, 16.4, 16.57], [1.96, 18.89, 16.57], [1.96, 13.84, 16.62], [1.96, 11.36, 16.62], [0.0, 17.64, 17.42], [3.93, 19.94, 17.92], [3.93, 15.35, 17.92], [1.96, 10.59, 18.74], [1.96, 14.61, 18.74], [1.96, 17.64, 20.11], [3.93, 12.6, 20.21], [0.0, 19.65, 21.58], [0.0, 15.64, 21.58], [1.96, 10.3, 22.4], [1.96, 14.9, 22.4], [1.96, 12.6, 22.9], [3.93, 16.4, 23.71], [3.93, 18.89, 23.71], [0.0, 13.84, 23.75], [0.0, 11.36, 23.75], [1.96, 17.64, 24.56], [1.96, 19.94, 25.06], [1.96, 15.35, 25.06], [3.93, 10.59, 25.88], [3.93, 14.61, 25.88], [0.0, 17.64, 27.25], [1.96, 12.6, 27.34], [1.96, 19.65, 28.72], [1.96, 15.64, 28.72], [3.9, 10.39, 29.39], [3.92, 14.87, 29.39], [3.91, 12.61, 30.03], [1.69, 16.38, 30.83], [1.68, 18.83, 30.81], [1.97, 13.9, 30.73], [1.92, 11.31, 30.79], [3.72, 17.62, 31.25], [3.92, 18.83, 33.27], [3.9, 16.41, 33.27], [1.94, 10.53, 32.88], [1.94, 15.11, 32.74], [3.91, 12.9, 33.13], [3.93, 1.48, 44.46], [1.96, 19.62, 43.88], [1.97, 1.48, 41.83], [3.93, 19.63, 41.29], [1.96, 1.52, 38.65], [0.0, 19.56, 38.11], [3.92, 1.66, 36.31], [1.97, 19.66, 35.57], [3.93, 17.61, 44.46], [1.96, 15.59, 43.88], [1.97, 17.61, 41.83], [3.93, 15.59, 41.29], [1.96, 17.62, 38.66], [3.92, 15.68, 38.12], [0.0, 17.62, 35.8], [1.95, 15.58, 35.58], [3.93, 13.58, 44.46], [1.96, 11.56, 43.88], [1.97, 13.58, 41.83], [3.93, 11.56, 41.29], [1.96, 13.55, 38.66], [3.92, 11.32, 38.21], [3.91, 13.4, 36.34], [1.95, 11.11, 35.8], [3.93, 9.55, 44.46], [1.96, 7.53, 43.88], [1.97, 9.54, 41.83], [3.93, 7.53, 41.29], [1.96, 9.45, 38.78], [3.92, 7.53, 38.44], [3.93, 9.0, 36.17], [1.96, 7.54, 34.5], [3.93, 5.51, 44.46], [1.96, 3.49, 43.88], [1.97, 5.51, 41.83], [3.93, 3.5, 41.29], [1.96, 5.61, 38.78], [3.92, 3.72, 38.2], [0.0, 6.06, 36.17], [1.97, 3.96, 35.77]], "relaxed_positions_A": [[1.96, 7.56, 6.74], [3.92, 9.79, 7.23], [3.92, 5.33, 7.23], [1.96, 0.53, 7.98], [1.96, 4.51, 7.98], [1.96, 2.52, 9.01], [3.93, 6.29, 9.31], [0.01, 8.84, 9.31], [3.92, 3.77, 9.5], [3.92, 1.28, 9.5], [1.96, 7.56, 10.08], [1.96, 9.84, 10.73], [1.96, 5.28, 10.72], [0.0, 0.51, 11.61], [0.0, 4.53, 11.61], [0.0, 7.56, 12.98], [1.96, 2.52, 13.07], [1.96, 9.57, 14.45], [1.96, 5.55, 14.45], [0.0, 0.22, 15.27], [0.0, 4.82, 15.27], [0.0, 2.52, 15.77], [1.96, 6.32, 16.57], [1.96, 8.8, 16.57], [1.96, 3.76, 16.62], [1.96, 1.28, 16.62], [0.0, 7.56, 17.42], [3.93, 9.86, 17.92], [3.93, 5.26, 17.92], [1.96, 0.51, 18.74], [1.96, 4.53, 18.74], [1.96, 7.56, 20.11], [3.93, 2.52, 20.21], [0.0, 9.57, 21.58], [0.0, 5.55, 21.58], [1.96, 0.22, 22.4], [1.96, 4.82, 22.4], [1.96, 2.52, 22.9], [3.93, 6.32, 23.71], [3.93, 8.8, 23.71], [0.0, 3.76, 23.75], [0.0, 1.28, 23.75], [1.96, 7.56, 24.56], [1.96, 9.86, 25.06], [1.96, 5.26, 25.06], [3.93, 0.51, 25.88], [3.93, 4.53, 25.88], [0.0, 7.56, 27.25], [1.96, 2.52, 27.34], [1.96, 9.57, 28.72], [1.96, 5.55, 28.72], [3.93, 0.21, 29.42], [0.01, 4.79, 29.45], [0.0, 2.5, 30.01], [2.41, 6.32, 30.87], [1.41, 8.7, 30.75], [1.97, 3.72, 30.74], [1.97, 1.15, 30.73], [0.0, 7.54, 32.07], [3.9, 9.62, 33.58], [0.02, 5.44, 33.61], [1.96, 20.12, 32.77], [1.98, 4.56, 32.83], [0.01, 2.16, 33.15], [1.96, 17.65, 6.74], [3.92, 19.87, 7.23], [3.92, 15.42, 7.23], [1.96, 10.61, 7.98], [1.96, 14.59, 7.98], [1.96, 12.6, 9.01], [3.93, 16.37, 9.31], [0.01, 18.92, 9.31], [3.92, 13.85, 9.5], [3.92, 11.36, 9.5], [1.96, 17.64, 10.08], [1.96, 19.92, 10.73], [1.96, 15.36, 10.72], [0.0, 10.59, 11.61], [0.0, 14.61, 11.61], [0.0, 17.64, 12.98], [1.96, 12.6, 13.07], [1.96, 19.65, 14.45], [1.96, 15.64, 14.45], [0.0, 10.3, 15.27], [0.0, 14.9, 15.27], [0.0, 12.6, 15.77], [1.96, 16.4, 16.57], [1.96, 18.89, 16.57], [1.96, 13.84, 16.62], [1.96, 11.36, 16.62], [0.0, 17.64, 17.42], [3.93, 19.94, 17.92], [3.93, 15.35, 17.92], [1.96, 10.59, 18.74], [1.96, 14.61, 18.74], [1.96, 17.64, 20.11], [3.93, 12.6, 20.21], [0.0, 19.65, 21.58], [0.0, 15.64, 21.58], [1.96, 10.3, 22.4], [1.96, 14.9, 22.4], [1.96, 12.6, 22.9], [3.93, 16.4, 23.71], [3.93, 18.89, 23.71], [0.0, 13.84, 23.75], [0.0, 11.36, 23.75], [1.96, 17.64, 24.56], [1.96, 19.94, 25.06], [1.96, 15.35, 25.06], [3.93, 10.59, 25.88], [3.93, 14.61, 25.88], [0.0, 17.64, 27.25], [1.96, 12.6, 27.34], [1.96, 19.65, 28.72], [1.96, 15.64, 28.72], [3.91, 10.36, 29.42], [3.92, 14.93, 29.45], [3.9, 12.62, 30.02], [1.76, 16.38, 30.83], [1.75, 18.85, 30.82], [1.96, 13.92, 30.72], [1.94, 11.32, 30.76], [3.77, 17.63, 31.28], [3.91, 18.81, 33.35], [3.9, 16.43, 33.36], [1.94, 10.53, 32.86], [1.94, 15.12, 32.77], [3.91, 12.92, 33.15], [3.92, 1.49, 44.61], [1.95, 19.63, 44.02], [1.96, 1.48, 41.98], [3.92, 19.63, 41.44], [1.96, 1.51, 38.79], [-0.01, 19.59, 38.16], [3.92, 1.7, 36.37], [1.95, 19.67, 35.62], [3.92, 17.62, 44.61], [1.95, 15.6, 44.02], [1.96, 17.61, 41.98], [3.92, 15.6, 41.44], [1.96, 17.62, 38.76], [3.92, 15.65, 38.16], [-0.01, 17.62, 35.9], [1.94, 15.57, 35.62], [3.92, 13.58, 44.61], [1.95, 11.56, 44.02], [1.96, 13.58, 41.98], [3.92, 11.57, 41.44], [1.95, 13.56, 38.79], [3.92, 11.38, 38.3], [3.9, 13.38, 36.38], [1.94, 11.15, 35.81], [3.92, 9.55, 44.61], [1.95, 7.53, 44.02], [1.96, 9.55, 41.98], [3.92, 7.53, 41.44], [1.96, 9.46, 38.88], [3.92, 7.54, 38.36], [3.92, 9.09, 36.22], [1.96, 7.54, 34.59], [3.92, 5.52, 44.61], [1.95, 3.5, 44.02], [1.96, 5.51, 41.98], [3.92, 3.5, 41.44], [1.96, 5.61, 38.87], [3.93, 3.69, 38.29], [0.0, 5.98, 36.22], [1.97, 3.92, 35.8]], "largest_force_eV_per_A": 0.05}, "notes_on_the_results": {"warnings": ["BaCu₄S₃'s bare levels, and so the dipole, are those of its partly filled plane, and may be far from a real surface's. So may the line-up, where the crystals hardly bond.", "The Fermi level has reached r²SCAN's own conduction band, whose carriers hold it back, so the barriers are less sure. The edges are read just behind the relaxed atoms.", "A negative barrier's size isn't reliable, since the edges were corrected after the charge had settled, and the k-mesh misses the band's extremum. It means that there is little or no barrier, and that the other is about the gap.", "The joined cell has rearranged, moving an atom of Cu in BaCu₄S₃ by 1.6 Å, and another search could end elsewhere.", "The calculated cell of BaCu₄S₃ differs in shape from its measured one by over 5%, so the fit and the strains may not be the real crystal's."]}, "run_times": ["structure search with the learned potential PET-MAD and D3 (168 atoms): 302 s on 16 vCPUs (AMD EPYC).", "r²SCAN+rVV10 potentials and edges of a bulk crystal in our DFT code (16 atoms): 7 s on 16 vCPUs (AMD EPYC).", "HSE06 band edges of a bulk crystal in our DFT code (16 atoms): 11 s on 16 vCPUs (AMD EPYC).", "r²SCAN+rVV10 relaxation of a slab in our DFT code, 2 runs (128 to 168 atoms): 383 to 2,722 s each on 16 vCPUs (Intel Xeon).", "r²SCAN+rVV10 single point of a slab in our DFT code (168 atoms): 348 s on 60 vCPUs (AMD EPYC).", "r²SCAN+rVV10 single point of a slab in our DFT code (128 atoms): 826 s on 16 vCPUs (Intel Xeon).", "r²SCAN+rVV10 relaxation of a slab in our DFT code (40 atoms): 269 s on 16 vCPUs (Intel Xeon).", "r²SCAN+rVV10 single point of a slab in our DFT code (40 atoms): 289 s on 16 vCPUs (Intel Xeon)."]}